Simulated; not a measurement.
{"formula": "Ag2P3", "space_group": "C2/m", "property": "orbital make-up of the electronic states", "method": {"name": "r²SCAN, with Löwdin's projections of the states", "program": "our DFT code", "known_error": "In our tests on 61 crystals, our DFT code and VASP agreed within 0.05 eV on a centre and 1 point on a share nine times in ten, but another choice of orbitals often changes a share by 10 to 60% of itself, and typically moves a centre by 0.1 eV, or by 0.3 for an early metal's d and 0.7 for a metal's p."}, "notes": ["Our DFT code projects the states on free atoms' orbitals, made orthogonal by Löwdin's method, and our own script averages over energy, so counts and shares are approximate.", "A shell's centre is the mean energy of the middle 80% of its filled states, over all its element's atoms, and its marks are the means around their 10% and 90% points. Its count includes its share of the bonds, so a formally empty shell has one too.", "Energies are from the valence-band top, and states are counted down to −12 eV, or −17 for P 3p. A shell may have gaps between its marks, so its centre is a mean and needn't be a level. Weight in a distant band can pull a mark far out, and the centre too.", "The shares of the highest filled and the lowest empty state are means over any states that are degenerate with them. Those within 0.3 eV can differ, since a flatter band nearby can outweigh that state."], "caution": "Some of these results are doubtful; see the notes after them.", "structure": {"cell": {"a": 5.984, "b": 14.839, "c": 4.681, "beta": 109.64}, "sites": [["Ag", "4e", 0.25, 0.25, 0], ["Ag", "4h", 0, 0.1007, 0.5], ["P", "4i", 0.32, 0, 0.0256], ["P", "8j", 0.1698, 0.3814, 0.6846]], "relaxed_in": "r²SCAN", "starting_structure": "a calculated one, made by putting other elements into a structure from the Materials Project or the Crystallography Open Database and relaxing it with the learned potential PET-OMat"}, "values": {"filled_shells": {"Ag 4d": {"electrons_per_atom": 9.8, "centre_eV": -4.45, "lower_mark_eV": -5.7, "upper_mark_eV": -3.3}, "P 3p": {"electrons_per_atom": 3.6, "centre_eV": -4.26, "lower_mark_eV": -9.3, "upper_mark_eV": -1.1}}, "shares_within_0.3_eV_of_the_valence_band_top_percent": {"P 3p": 59, "Ag 4d": 20, "the rest": 21}, "shares_within_0.3_eV_of_the_conduction_band_bottom_percent": {"P 3p": 49, "Ag 4d": 3, "the rest": 48}, "shares_of_the_highest_filled_state_percent": {"P 3p": 53, "Ag 4d": 26, "the rest": 20}, "shares_of_the_lowest_empty_state_percent": {"P 3p": 56, "Ag 4d": 1, "the rest": 43}}, "ground_state": {"method": "r²SCAN", "program": "our DFT code", "energy_above_hull_meV_per_atom": 14, "magnetic_order": "none"}, "notes_on_the_results": {"notes": ["The rest of the states lies in shells that aren't named, such as most elements' outer s, or in no orbital, as between the atoms. At the conduction-band bottom it is so large that the named shells are a poor description. Most metals' empty p shells aren't projected on, so their neighbours' counts and shares take in part of that weight.", "The remaining notes are on the crystal's structure and ground state.", "At its size, the gap in r²SCAN is typically 20 to 40% too narrow, by our tests, and can be under half the real one."]}, "run_times": {"this_property": ["Our DFT code, r²SCAN single point with density of states (10 atoms, 252 k-points, 1,573-point k-mesh for the density of states): 24 s on 16 vCPUs (AMD EPYC)."]}}